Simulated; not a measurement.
{"formula": "TlNdAg2S3", "space_group": "Pnma", "property": "electric field gradients and quadrupole couplings", "method": {"name": "r²SCAN", "program": "our DFT code", "known_error": "In our tests on 74 crystals, 83 quadrupole couplings of various elements lay typically 10% from the measured ones, and within 25% four times in five, though small ones can be far off."}, "notes": ["The gradients are for atoms at rest. Vzz is the tensor's principal value of largest size. A coupling is the size of eQVzz/h, for the isotope's tabulated quadrupole moment Q (Stone, IAEA, INDC(NDS)-0833, 2021). A site's number counts its element's sites in the structure's order.", "Spin–orbit coupling is left out, which can move the gradients at and beside Tl. In our tests it moved some heavy elements' by next to nothing, and Bi's in Bi₂Se₃ by over half.", "We haven't compared a gradient at Tl with measurement, so the known error doesn't cover it.", "Any hyperfine field from the 4f moments of Nd is left out.", "The remaining notes are on the crystal's structure and ground state.", "Nd is calculated as trivalent, with its 4f electrons held in the core, so their moment and levels are left out. Its PAW file is pslibrary's, regenerated with an added f projector that was set by agreement with VASP.", "r²SCAN puts Cu's and Ag's filled d levels too high, so such a compound's gap is typically 0.6 to 1.1 eV too narrow, and can close.", "The ground state's values with spin–orbit coupling are our DFT code's without it, plus the changes that VASP finds in r²SCAN, since our DFT code can't add it with our PAW files that hold 4f electrons in the core."], "values": {"sites": {"Tl": {"Vzz_1e21_V_per_m2": -4.04, "asymmetry": 0.27}, "Ag1": {"Vzz_1e21_V_per_m2": -4.23, "asymmetry": 0.0}, "Ag2": {"Vzz_1e21_V_per_m2": -6.32, "asymmetry": 0.43}, "Nd": {"Vzz_1e21_V_per_m2": null}, "S1": {"Vzz_1e21_V_per_m2": 2.85, "asymmetry": 0.07, "Vzz_axis": "along its bonds to Ag and Nd", "isotope": "33S", "quadrupole_coupling_size_MHz": 4.79, "highest_NQR_line_MHz": 2.4}, "S2": {"Vzz_1e21_V_per_m2": 6.85, "asymmetry": 0.57, "Vzz_axis": "at 38° to its shortest bond (to Ag)", "isotope": "33S", "quadrupole_coupling_size_MHz": 11.5, "highest_NQR_line_MHz": 6.05}, "S3": {"Vzz_1e21_V_per_m2": -6.78, "asymmetry": 0.11, "Vzz_axis": "at 67° to its shortest bond (to Ag)", "isotope": "33S", "quadrupole_coupling_size_MHz": 11.4, "highest_NQR_line_MHz": 5.7}}}, "structure": {"cell": {"a": 13.887, "b": 4.188, "c": 11.47}, "sites": [["Tl", "4c", 0.2305, 0.25, 0.0443], ["Ag", "4c", 0.1733, 0.25, 0.7743], ["Ag", "4c", 0.4629, 0.25, 0.5885], ["Nd", "4c", 0.0208, 0.25, 0.3365], ["S", "4c", 0.0985, 0.25, 0.5683], ["S", "4c", 0.3551, 0.25, 0.7671], ["S", "4c", 0.4109, 0.25, 0.3733]], "relaxed_in": "r²SCAN", "starting_structure": "a measured one from the Crystallography Open Database"}, "ground_state": {"method": "r²SCAN", "program": "our DFT code", "energy_above_hull_meV_per_atom": 0, "magnetic_order_without_4f_moments": "none"}, "notes_on_the_results": {"notes": ["In 10²¹ V/m², Vzz comes out as −2.99 (asymmetry 0.42) at Nd. That isn't given as a value, since the 4f electrons are frozen as a round shell, which leaves out their own gradient.", "By Löwdin's projections, S1's p orbital along the axis of Vzz holds 1.59 electrons, and the two across it 1.61 each on average; S2's p orbital along the axis of Vzz holds 1.56 electrons, and the two across it 1.64 each on average; S3's p orbital along the axis of Vzz holds 1.67 electrons, and the two across it 1.62 each on average. These counts move charge from anions to cations, so they compare only between sites with like neighbours, and to about 0.03 electron. In our tests an imbalance of under 0.2 electron followed the gradient poorly."]}, "run_times": {"this_property": ["Our DFT code, r²SCAN single point with electric field gradients (28 atoms, 56 k-points): 22 s on 16 vCPUs (AMD EPYC).", "Our DFT code, r²SCAN single point (28 atoms, 56 k-points): 29 s on 16 vCPUs (AMD EPYC).", "Together these used 14 vCPU-minutes."]}}